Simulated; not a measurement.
{"formula": "Ba2Sr6Pt", "space_group": "Fm-3m", "property": "Bader charges", "method": {"name": "r²SCAN, with Bader's analysis of the density", "program": "our DFT code", "known_error": "In our tests on over 100 crystals, our DFT code's and VASP's mean charges of an element differed by 0.01 e in the median, and by about 0.3 e at most, in perchlorates, where our DFT code's match a calculation with all the electrons."}, "notes": ["A Bader charge is not an oxidation state: in a salt it's usually smaller, and in an alloy it also counts how the atoms share the space.", "Our own script averages the atoms' charges, and gives any maximum of the density on a bond between two like atoms of a non-metal or metalloid to those atoms.", "Electrons between the atoms, as in an electride, count as an atom's unless the density has a maximum there.", "The values leave out spin–orbit coupling."], "caution": "The crystal's structure or ground state is in some doubt; see the notes after the results.", "structure": {"cell": {"a": 12.369}, "sites": [["Ba", "8c", 0.25, 0.25, 0.25], ["Sr", "24e", 0.2421, 0, 0], ["Pt", "4a", 0, 0, 0]], "relaxed_in": "r²SCAN", "starting_structure": "a calculated one from the Alexandria database"}, "values": {"mean_charges_e": {"Ba": 0.44, "Sr": 0.33, "Pt": -2.84}, "mean_basin_volumes_Å3": {"Ba": 53.6, "Sr": 50.8, "Pt": 60.9}}, "ground_state": {"method": "r²SCAN", "program": "our DFT code", "energy_above_hull_meV_per_atom": 5, "magnetic_order": "ferromagnetic"}, "notes_on_the_results": {"notes": ["The remaining notes are on the crystal's structure and ground state.", "DFT often gives a metal weak moments that the real one lacks, so this one's may not be real."]}, "run_times": {"this_property": ["Our DFT code, r²SCAN single point with Bader charges (9 atoms, 6×6×6 k-mesh, spin-polarised): 1.9 min on 4 vCPUs (AMD EPYC)."]}}